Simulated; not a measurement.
{"formula": "CaYAl", "space_group": "P6_3/mmc", "property": "relaxed structure and formation energy", "method": {"name": "r²SCAN", "program": "dft", "known_error": "On alloys and other crystals with few anions or none in our tests, it missed measured formation enthalpies by 0.05 eV per atom and volumes by 1.5% on average. Its competing phases and elements may have used any of our builds. Put on one zero, their energies agreed within 0.13 meV per atom in nine of ten, but about one magnetic run in fifty ended in another state."}, "notes": ["A learned potential took the relaxation's first steps, and DFT finished it. No distortion of lower symmetry was looked for, except any that an order of spins or orbitals brings, so the crystal may be unstable against one.", "The hull is built from a list of measured and predicted phases of these elements, in the same method. Most of those were relaxed by a learned potential and then loosely by DFT, which in a few left the potential's cell as it was.", "In our tests the cohesive energies of 22 transition metals missed by 0.4 eV per atom on average, and a compound carries its elements' errors in proportion.", "The states at the Fermi level are averaged over about 0.1 eV.", "The formation energy is relative to fcc Ca, hcp Y (ferromagnetic in r²SCAN, unlike the real metal; the moments lower that metal by about 40 meV per Y atom) and fcc Al.", "Our list of phases has no other structure of this formula, so none was compared."], "values": {"formation_energy_eV_per_atom": -0.284, "energy_above_hull_meV_per_atom": 36, "cohesive_energy_eV_per_atom": 3.55, "band_gap_eV": 0.0, "states_at_fermi_level_per_eV_per_atom": 0.21, "unenhanced_sommerfeld_coefficient_mJ_per_K2_per_mol_of_atoms": 0.49, "density_g_per_cm3": 3.14, "volume_Å3_per_atom": 27.49, "magnetic_order": "none", "dimensions_of_bonding": 3, "is_polar": false, "nearest_neighbours_Å": {"Y–Al": 3.06, "Ca–Ca": 3.38}, "neighbours": {"Ca": "2 Ca at 3.38 Å, 6 Y at 3.50 Å and 6 Al at 3.50 Å", "Y": "5 Al (3 at 3.06 and 2 at 3.38 Å) and 6 Ca at 3.50 Å", "Al": "5 Y (3 at 3.06 and 2 at 3.38 Å) and 6 Ca at 3.50 Å"}, "lowest_mixture_of_other_formulas": [{"formula": "YAl", "space_group": "Pbcm", "share_of_atoms": 0.667, "formation_energy_eV_per_atom": -0.479, "structure_is_by_analogy": true}, {"formula": "Ca", "share_of_atoms": 0.333}], "energy_above_that_mixture_meV_per_atom": 36}, "structure": {"cell": {"a": 5.308, "c": 6.759}, "sites": [["Ca", "2a", 0, 0, 0], ["Y", "2c", "1/3", "2/3", 0.25], ["Al", "2d", "1/3", "2/3", 0.75]], "relaxed_in": "r²SCAN", "before_relaxation": {"source": "a calculated one from the Alexandria database", "space_group": "P6_3/mmc", "cell": {"a": 5.316, "c": 6.735}, "sites": [["Ca", "2a", 0, 0, 0], ["Y", "2c", "1/3", "2/3", 0.25], ["Al", "2d", "1/3", "2/3", 0.75]]}}, "notes_on_the_results": {"notes": ["No lower state came from starting with parallel spins.", "It has no gap, as the valence and conduction bands overlap, by at least 0.33 eV."]}, "run_times": {"relaxation_and_ground_state": ["The learned potential PET-MAD, first guess at the structure, which DFT may not use (6 atoms): 11 s on 4 vCPUs (Intel Xeon).", "r²SCAN single point, 5 runs (6 atoms): from 5 s (294 k-points, light settings) to 9 s (294 k-points, spin-polarised, light settings) on 4 vCPUs (AMD EPYC), summing to 35 s.", "r²SCAN relaxation (6 atoms, 294 k-points, 5 steps): 10 s on 4 vCPUs (AMD EPYC).", "r²SCAN single point with band energies, 3 runs (6 atoms, 384 k-points): from 6 s (bands at 25 k-points) to 11 s (bands at 132 k-points) on 4 vCPUs (AMD EPYC), summing to 25 s.", "r²SCAN single point with band energies (6 atoms, 384 k-points, bands at 346 k-points): 6 s on 16 vCPUs (AMD EPYC).", "Together these used 7.0 vCPU-minutes."]}}